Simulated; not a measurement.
{"formula": "K", "space_group": "Im-3m", "property": "relaxed structure and ground state", "method": {"name": "LDA", "program": "dft", "in_general": "The crystal is relaxed with density functional theory in a plane-wave PAW code, using LDA, the local density approximation, with spin. DFT starts from a learned potential's guess (PET-MAD or PET-OMat) where that lies near the starting structure, and from the starting structure too where the guess goes far. A few collinear magnetic orders are tried wherever a moment survives, and the relaxation keeps the starting symmetry unless such an order lowers it. All this is at 0 K, for perfectly ordered crystals, without zero-point energy, spin–orbit coupling, a Hubbard U or long-range dispersion forces."}, "values": {"volume_Å3_per_atom": 64.07, "density_g_per_cm3": 1.01, "formation_energy_eV_per_atom": 0.0, "band_gap_eV": 0.0, "magnetic_order": "none"}, "structure": {"cell": {"a": 5.042}, "sites": [["K", "2a", 0, 0, 0]], "relaxed_in": "LDA", "starting_structure": "a measured one from the Crystallography Open Database", "before_relaxation": {"space_group": "Im-3m", "cell": {"a": 5.247}, "sites": [["K", "2a", 0, 0, 0]]}}, "measured": ["Measured at 78 K: a = 5.247 Å (Barrett, Acta Crystallographica, 1956; COD 9011007). The relaxed volume is 11.3% smaller."], "notes_on_the_results": {"notes": ["Relaxed K: space group Im-3m, 1 atom in the primitive cell, 64.07 Å³ per atom, 1.01 g/cm³", "Neighbours: K has 8 K at 4.37 Å [cube].", "Formation energy: 0.000 eV per atom, from bcc K (space group Im-3m).", "Magnetism: no moments survive from a start with parallel spins.", "Band gap (LDA): none, so it is a metal. The density of states at the Fermi level, averaged over about 0.1 eV, is 0.73 per eV per atom."]}, "run_times": {"this_calculation": ["LDA single point (1 atom, 5×5×5 k-mesh, spin-polarised): 3 s on 4 vCPUs (AMD EPYC).", "LDA relaxation, 2 runs (1 atom): 3 s (11×11×11 k-mesh, 6 steps) and 3 s (15×15×15 k-mesh, 2 steps) on 4 vCPUs (AMD EPYC).", "LDA single point with band energies (1 atom, 9×9×9 k-mesh, bands at 132 k-points): 3 s on 4 vCPUs (AMD EPYC).", "Together these used 48 vCPU-seconds."]}}